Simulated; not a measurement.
{"formula": "AgCuNiF6", "space_group": "P-31c", "property": "relaxed structure and formation energy", "method": {"name": "r²SCAN+U (U = 2.4 eV on Ni)", "program": "dft", "known_error": "On oxides and halides with a U in our tests, it missed measured formation enthalpies by 0.03 eV per atom and volumes by 1% on average. Its competing phases and elements may have used one too. Put on one zero, their energies agreed within 0.13 meV per atom in nine of ten, but about one magnetic run in fifty ended in another state."}, "notes": ["A learned potential took the relaxation's first steps, and DFT finished it. No distortion of lower symmetry was looked for, except any that an order of spins or orbitals brings, so the crystal may be unstable against one.", "The hull is built from a list of measured and predicted phases of these elements, in the same method. Most of those were relaxed by a learned potential and then loosely by DFT, which in a few left the potential's cell as it was.", "The energies of the metals with a U, and of O₂, F₂ and Cl₂, each have a shift that is fitted to measured formation enthalpies.", "In our tests on fluorides of Cr and Co, the method favoured the metal's higher valence by about 0.2 eV per metal atom, which bears on the energy above the hull.", "The formation energy is relative to fcc Ag, fcc Cu, Ni's fitted energy and F₂'s fitted energy.", "Our list of phases has no other structure of this formula, so none was compared.", "r²SCAN+U can choose the wrong magnetic order, or give one to a crystal that really has none."], "caution": "Some of these results are doubtful; see the notes after them.", "structure": {"cell": {"a": 5.161, "c": 9.951}, "sites": [["Ag", "2b", 0, 0, 0], ["Cu", "2c", "1/3", "2/3", 0.25], ["Ni", "2d", "2/3", "1/3", 0.25], ["F", "12i", 0.0119, 0.3659, 0.1432]], "relaxed_in": "r²SCAN+U (U = 2.4 eV on Ni)", "before_relaxation": {"source": "a calculated one from the Alexandria database", "space_group": "P-31c", "cell": {"a": 5.255, "c": 9.896}, "sites": [["Ag", "2b", 0, 0, 0], ["Cu", "2c", "1/3", "2/3", 0.25], ["Ni", "2d", "2/3", "1/3", 0.25], ["F", "12i", 0.0082, 0.3632, 0.1411]]}}, "values": {"formation_energy_eV_per_atom": -1.821, "energy_above_hull_meV_per_atom": 17, "band_gap_eV": 0.43, "gap_is_direct": true, "least_direct_gap_eV": 0.43, "density_g_per_cm3": 4.98, "volume_Å3_per_atom": 12.75, "magnetic_order": "antiferromagnetic", "kind_of_order_is_decided_in_this_method": true, "net_moment_μB_per_formula_unit": 0.0, "dimensions_of_bonding": 3, "is_polar": false, "nearest_neighbours_Å": {"Cu–F": 1.93, "Ni–F": 2.01, "Ag–F": 2.34}, "neighbours": {"Ag": "6 F at 2.34 Å [AgF₆ octahedron, angles 87 to 93°]", "Cu": "6 F at 1.93 Å [CuF₆ octahedron, angles 84 to 93°]", "Ni": "6 F at 2.01 Å [NiF₆ octahedron, angles 80 to 95°]", "F": "1 Cu at 1.93 Å, 1 Ni at 2.01 Å (Cu–F–Ni 98°) and 1 Ag at 2.34 Å"}, "shortest_distances_of_other_pairs_Å": {"Cu–Ni": 2.98, "Ag–Cu": 3.88, "Ag–Ni": 3.88}, "lowest_mixture_of_other_formulas": [{"formula": "Ag3CuF8", "space_group": "R-3m", "share_of_atoms": 0.444, "formation_energy_eV_per_atom": -1.481, "structure_is_by_analogy": true}, {"formula": "NiF2", "space_group": "P4_2/mnm", "share_of_atoms": 0.333, "formation_energy_eV_per_atom": -2.309, "structure_is_from": "the Materials Project"}, {"formula": "CuF2", "space_group": "P2_1/c", "share_of_atoms": 0.222, "formation_energy_eV_per_atom": -1.847, "structure_is_from": "the Materials Project"}], "energy_above_that_mixture_meV_per_atom": 17}, "notes_on_the_results": {"notes": ["Through its 6 F, Ag shares corners with 6 Cu and 6 Ni. Through its 6 F, Cu shares edges with 3 Ni, and corners with 6 Ag. Through its 6 F, Ni shares edges with 3 Cu, and corners with 6 Ag.", "Occupations of the d shells' natural orbitals, out of 1 for each spin, with U = 2.4 eV on Ni: Ni, majority 1.00 × 5 and minority 1.00 × 2, 0.99, 0.11 × 2.", "The electrons with a U may settle in several states, and this is the lowest that a search found in this cell.", "The band gap is direct, at a point near k = (0.33, 0.33, 0.34). The conduction bands are as low at a point near k = (0.33, 0.33, 0.17), to within 0.01 eV. Here k is in the reciprocal axes of the conventional cell.", "The crystal has moments on Cu, which has no U, and in our tests on such compounds the gap in r²SCAN+U was typically a third of HSE06's."]}, "run_times": {"relaxation_and_ground_state": ["The learned potential PET-OMat, first guess at the structure, which DFT may not use (18 atoms): 10 s on 4 vCPUs (Intel Xeon).", "r²SCAN+U single point, 12 runs (18 atoms): from 11 s (108 k-points, light settings) to 31 s (108 k-points, spin-polarised, light settings) on 4 vCPUs (AMD EPYC), summing to 4.0 min.", "r²SCAN+U single point, 11 runs (spin-polarised): from 12 s (36 atoms, 48 k-points, light settings) to 37 s (36 atoms, 54 k-points, light settings) on 16 vCPUs (AMD EPYC), summing to 4.2 min.", "r²SCAN+U search for the lowest filling of the orbitals, 2 runs (18 atoms, 12 k-points, spin-polarised, light settings): 15 to 68 s each on 4 vCPUs (AMD EPYC).", "r²SCAN+U relaxation (18 atoms, 108 k-points, spin-polarised, 6 steps): 22 s on 16 vCPUs (AMD EPYC).", "r²SCAN+U single point with band energies, 3 runs (18 atoms, 196 k-points, spin-polarised): from 24 s (bands at 42 k-points) to 35 s (bands at 74 k-points) on 16 vCPUs (AMD EPYC), summing to 90 s.", "Together these used 2.0 vCPU-hours."]}}